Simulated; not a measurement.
{"formula": "HgIn2Te4", "space_group": "I-42m", "property": "the electronic and static permittivities, Born charges and optical vibrations at Γ", "method": {"name": "the dielectric response, starting from the crystal as relaxed in r²SCAN+D3", "program": "our DFT code", "run_in": "r²SCAN+D3", "as_run": ["Our DFT code calculated the response to a field and the vibrations at Γ by perturbation theory in r²SCAN+D3, for the relaxed crystal. The k-mesh may be coarse for the vibrations. It wasn't refined further, since a small error in their forces would change the static permittivity by under 4%."], "by_quantity": ["birefringence: r²SCAN+D3, of the electrons alone, at long wavelengths; in size", "refractive index: r²SCAN+D3, of the electrons alone, at long wavelengths"], "in_general": "Perturbation theory gives the electronic permittivity and, except in most magnets, the Born charges. Where it can't take the ground state's functional, another stands in. Harmonic vibrations give the ions' part. Against measurements, r²SCAN's electronic permittivity was typically 5% off (HSE06's 2%), at worst 31% high or 66% low, and the top frequency 3%. Across 120 crystals, r²SCAN's static permittivity was typically 4% off below 20, and 21% above. Our DFT code gives the electrons' response and force constants. A repeat uses VASP. Our own scripts take slopes where runs give only forces or Berry phases, impose symmetry and sum rules, find the modes, and apply Gonze and Lee's formulas.", "caveats": ["In our tests r²SCAN's ε∞ was 7% above measurement in GaAs, but 29% in Cu₂O, whose band edge has d states.", "Two orderings of Hg and In have been reported. This is the one in I-42m, and the one in I-4 is calculated apart."]}, "caution": "Some of these results are doubtful; see the notes after them.", "structure": {"cell": {"a": 6.221, "c": 12.69}, "sites": [["Hg", "2a", 0, 0, 0], ["In", "4d", 0, 0.5, 0.25], ["Te", "8i", 0.2789, 0.2789, 0.1135]], "relaxed_in": "r²SCAN+D3", "starting_structure": "a guess, made by ordering Hg and In as in a defect stannite, in the cell of an entry of the Crystallography Open Database"}, "values": {"electronic_permittivity": 9.78, "static_permittivity": 14.3, "refractive_index": 3.128, "birefringence": 0.028, "lowest_optical_vibration_at_Γ_in_cm⁻¹": 37, "highest_vibration_at_Γ_without_the_longitudinal_shift_in_cm⁻¹": 178, "highest_vibration_at_Γ_with_the_longitudinal_shift_in_cm⁻¹": 191}, "notes_on_the_results": {"notes": ["Our DFT code calculated the response to a field and the vibrations at Γ by perturbation theory in r²SCAN+D3, for the relaxed crystal. The k-mesh may be coarse for the vibrations. It wasn't refined further, since a small error in their forces would change the static permittivity by under 4%.", "Electronic permittivity ε∞, with the ions held: 9.84 in the plane of a and b and 9.67 along c, with a mean of 9.78. Well below the gap and above the vibrations, the mean gives a refractive index of 3.128, and the birefringence is 0.028, with the lower index for a field along c. In r²SCAN+D3, whose gaps are usually too narrow, the least direct gap is only 0.90 eV, so the index and the figures that follow from it may be too large. In our tests r²SCAN's ε∞ was 7% above measurement in GaAs, but 29% in Cu₂O, whose band edge has d states.", "Born charges in e, as means over directions: Hg +2.69, In +2.83, Te −2.09 (principal values −2.71, −2.39 and −1.16).", "Static permittivity, with the ions free and the cell held: 13.5 in the plane of a and b and 15.9 along c, with a mean of 14.3. Of the 4.54 that the ions add to the mean, 1.43 comes from the vibration at 46 cm⁻¹ (kinetic energy 65% Hg and 32% Te), 1.06 from that at 118 cm⁻¹ (59% Te and 35% Hg) and 1.03 from that at 156 cm⁻¹ (53% Te and 47% In). The polar vibrations' mean frequency, weighted by what each adds and taken over inverse squares, is 72 cm⁻¹.", "Optical vibrations at Γ, without the longitudinal shift, in cm⁻¹: 37* (×2), 46*, 55, 63* (×2), 99, 118* (×2), 119*, 129, 130, 156* (×2), 157* (×2), 173, 178*. Those marked * are infrared-active. The lowest one's kinetic energy is 40% Hg, 35% Te and 25% In, and the highest one's 72% In and 27% Te. With the field that a long polar wave brings, the highest frequency in any direction is 191 cm⁻¹."], "on_the_method": {"caveats": ["In r²SCAN+D3, whose gaps are usually too narrow, the least direct gap is only 0.90 eV, so the index and the figures that follow from it may be too large."]}}, "run_times": {"this_calculation": ["Our DFT code, r²SCAN+D3 DFPT Γ-point phonons, permittivity and Born charges with their ground state (7 atoms, 5×5×5 k-mesh, 10×10×10 non-uniform k-mesh for the field's response in a reduced basis): 7.3 min on 16 vCPUs (Intel Xeon)."]}}